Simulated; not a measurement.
{"formula": "Gd2Ru2O7", "space_group": "Fd-3m", "property": "refractive index and optical absorption", "method": {"name": "r²SCAN by independent particles, moved to HSE06's gap, without excitons, local fields, phonons or spin–orbit coupling", "program": "dft", "known_error": "We have no test on magnets, and in our tests on 54 other crystals with direct gaps over 1.2 eV, it missed the refractive index measured below the gap by 3% on average."}, "notes": ["The onsets share the error of HSE06's gap. In our one test on a magnet of a 4d or 5d metal HSE06's gap was about 2 eV wider than the measured one, and in 44 magnetic insulators of 3d metals it missed by 0.7 eV on average.", "The remaining notes are on the crystal's structure and ground state.", "r²SCAN can choose the wrong magnetic order, or give one to a crystal that really has none."], "caution": "Some of these results are doubtful; see the notes after them.", "values": {"refractive_index_at_long_wavelengths": 2.62, "electronic_permittivity": 6.84, "refractive_index_at_589_nm": 3.03, "abbe_number": null, "onset_of_direct_absorption_at_1_per_μm_eV": 1.84, "onset_above_band_gap_eV": 0.28, "onset_of_direct_absorption_at_10_per_μm_eV": 2.03, "direct_absorption_at_589_nm_per_μm": 11, "efficiency_of_an_ideal_solar_cell_0.5_μm_thick_by_direct_absorption_percent": 21.4}, "structure": {"origin_choice": 2, "cell": {"a": 10.233}, "sites": [["Gd", "16c", 0, 0, 0], ["Ru", "16d", 0.5, 0.5, 0.5], ["O", "8a", 0.125, 0.125, 0.125], ["O", "48f", 0.416, 0.125, 0.125]], "relaxed_in": "r²SCAN", "starting_structure": "a calculated one from the Materials Project"}, "ground_state": {"method": "r²SCAN", "program": "dft", "energy_above_hull_meV_per_atom": 0, "magnetic_order": "antiferromagnetic", "kind_of_order_is_decided_in_this_method": false}, "notes_on_the_results": {"notes": ["Every transition is moved up by 1.45 eV, which makes the least direct gap 1.78 eV, as in HSE06. The band gap in HSE06 is 1.56 eV, and without phonons nothing is absorbed between the two.", "The transition across r²SCAN's least direct gap is forbidden or nearly so: its Kane energy 2|p|²/m is under 0.01 eV. The first transition at that point whose mean Kane energy is 1 eV or more lies 2.72 eV higher.", "Some polarisation reaches 1 per μm at 1.83 eV, and at 2.06 eV all of them do, a spread of 0.24 eV.", "Up to 9 eV, the mean ε₂, smoothed, has peaks of 3.1 at 2.2 eV, 4.4 at 3.4 eV, 5.8 at 5.2 eV and 5.5 at 8.4 eV.", "Light of 589 nm lies above the direct gap, so the index there is the real part of a complex one, which we haven't tested and which can change fast with the wavelength. The mean index doesn't rise from 656 nm to 486, where it is 3.07 and 2.83, so it has no Abbe number.", "Sunlight (AM1.5G) offers 26.8 mA/cm² above the band gap of 1.56 eV, of which a film 500 nm thick on a mirror, with no reflection at its front, absorbs 18.5. With only the radiative loss of a perfect absorber with that gap, a film's efficiency would be 21.4%. That is as uncertain as the absorption near the edge.", "The shift exceeds the gap that it corrects, so the strength of the absorption near the edge is uncertain. Where that absorption is strong, the index is uncertain too, even at long wavelengths. In a magnet one shift for all transitions is crude, and those within an ion's own shell, which colour many such crystals, are missing. Its magnetic order, with its orbitals, has less symmetry than the given structure, and so adds to any difference between polarisations. Domains, or warmth, would average that part out. r²SCAN misplaces the f levels of Gd, so the transitions from or to them are unreliable.", "The order of its spins splits polarisations that the given structure makes alike, so the spread of the onsets is unsure, and the birefringence may owe something to that order.", "HSE06 can hold up moments and open a false gap in a compound of a 4d or 5d metal that is really a metal, as many ruthenates and molybdates are.", "The remaining notes are on the crystal's structure and ground state.", "The magnetic order is undecided, since the states that were compared may fill their orbitals differently.", "In its magnetic order, a distortion shifts atoms by up to 0.02 Å, which is averaged out in the structure that is given.", "Without a U, the gap in r²SCAN of a compound with moments on an open d shell can be several times too narrow.", "The ground state leaves out spin–orbit coupling, which is strong on Ru, and can change or remove the moments, and with them the order and any gap."]}, "run_times": {"this_property": ["HSE06 single point with band energies (44 atoms, 18 k-points, bands at 1 k-point, spin-polarised): 9.3 min on 32 vCPUs (AMD EPYC).", "r²SCAN single point with independent-particle optics, 2 runs (44 atoms, 216 k-points, spin-polarised): 9.8 min (1 k-point for the optics, 186 empty bands) and 1.7 h (256 empty bands) on 16 vCPUs (AMD EPYC).", "Together these used 35 vCPU-hours."]}}